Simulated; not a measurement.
{"film": "amorphous MgSiO₃", "guest": "Ir", "charge": "+1", "method": "Plane-wave PAW DFT in our DFT code, at Γ, in fixed periodic cells with one added atom of the guest. Many starts were proposed by a learned potential, and r²SCAN found every structure here, with a cutoff of 330 eV, coarse grids and a held total spin. Energies are single points at those structures, with a free spin and the program's search for lower electronic states, in r²SCAN, r²SCAN+rVV10 and PBEsol at 570 eV, and in HSE06 and DD-PBE0 at 510 eV. (The cutoffs are smooth, and the program's warnings quote their upper ends, 10% higher.) Another method may prefer another site, spin or path than r²SCAN's. DD-PBE0 is PBE0 with 1/ε∞ of exact exchange, here 0.4. A full shell with a wide gap was tested for a magnetic state only in r²SCAN. There is no spin–orbit coupling, and no thermal or zero-point term. A cell's highest filled and lowest empty Kohn–Sham levels are given where they lie at the guest, shifted for its images, which can put them outside the gap.", "cells": "The film is modelled by 5 periodic cells, with no surface, which were chosen from 8 for a low energy and a wide gap. They were quenched from the melt, with springs to keep hot anions from pairing: 5 by the learned potential NEP89, under 1 GPa, at a median of about 9 K/ps. The learned potential PET-MAD-S 1.6 then annealed each briefly and kept whichever of 210 or more local disturbances lowered it, and r²SCAN+rVV10 relaxed it to zero stress. This record uses 2 of them.", "check_against_measurements": "This film and charge haven't been checked. In the method's main check, which it missed, singly charged ions' barriers in SiO₂ and As₂Se₃ were about a quarter too low. Six looser comparisons were from 56% too low to 31% too high, and four disputed or doubtful measurements were missed by factors of 2 to 9.", "known_errors": "Cells' barriers scatter by a median 21% of their mean. A missed chain leaves a barrier too high, and a missed site too low. Searched twice as hard from another seed, 11 barriers under 2.8 eV moved by a mean of 7% (37% at worst). Higher ones are usually too high: 11 moved by a mean of 12% (39% at worst), mostly downwards. The RPA, at r²SCAN's structures, differed from 113 full shells' barriers by a mean of 4%, and VASP's r²SCAN from 14 barriers by 1%. In cells four times as large, 9 barriers at charge +1 moved by a mean of 1.4%, and 3 other saddles weren't found again. Real films have rarer and deeper traps, and other defects, than a few small cells do.", "film_alone": {"atoms_in_a_cell": {"Mg": 22, "O": 66, "Si": 22}, "density_g_per_cm3": 2.81, "r²SCAN_permittivity_at_Γ_as_a_median_of_three_cells": {"static": 7.14, "optical": 2.53}, "gap_at_Γ_eV": {"r²SCAN": 4.49, "r²SCAN+rVV10": 4.39, "PBEsol": 3.8, "HSE06": 5.57, "DD-PBE0": 7.84}}, "definitions": "A cell's barrier is the highest top on the lowest chain of hops found that takes the guest from its lowest site to a site at least 10 Å away, and counts from the lowest site. The search, in r²SCAN, pulled the guest from the low sites in many directions, ran elastic bands between some of them, converged the saddles that mattered, and relaxed to both sides of each. The other methods were run only at the first site and r²SCAN's one or two highest tops, so they can miss their own highest. It's that atom's own barrier, with no field and no other defect. The charge is the whole cell's, and the barrier has no correction for its images. The film's strain energy is that of its atoms as they stand, with the guest taken away, over the untouched film. Its lasting change compares the last site with the first, each emptied and relaxed. Two of the film's atoms count as bonded up to 0.33 Å over their covalent radii's sum, unless both are Si, Ge, B or P and they share two or more N, O or C neighbours. A bond is listed as broken or made only if their distance also changes by over 0.5 Å, and a metal's contacts with metals, Si or Ge aren't listed.", "this_charge's_mean_energy_over_the_stablest_at_mid-gap_eV": {"r²SCAN": 0.25, "HSE06": 0.36}, "mean_barrier_eV": {"r²SCAN": 2.65, "r²SCAN+rVV10": 2.63, "PBEsol": 2.34, "HSE06": 2.63, "DD-PBE0": 2.64}, "methods_spread_percent_of_r²SCAN's": 12, "methods_agree_on_the_cells'_order": true, "rates": {"about": "log₁₀ of the rate a second of such a move, from each method's mean barrier, with an assumed prefactor of 10¹³ a second, no field, and the film and the charge unchanged. An error of 0.2 eV is 1.5 powers of ten at 400 °C.", "100 °C": {"r²SCAN": -22.8, "r²SCAN+rVV10": -22.5, "PBEsol": -18.6, "HSE06": -22.5, "DD-PBE0": -22.7, "r²SCAN's_slowest_and_fastest_cells": [-26.3, -19.4]}, "400 °C": {"r²SCAN": -6.8, "r²SCAN+rVV10": -6.7, "PBEsol": -4.5, "HSE06": -6.7, "DD-PBE0": -6.8, "r²SCAN's_slowest_and_fastest_cells": [-8.8, -5.0]}}, "by_cell": {"cell 1": {"search": "10 paths that a learned potential proposed, 389 pulls and 8 bands met 181 sites and 49 converged saddles, in 14,319 force calls, of which the last 4,927 gained little or nothing.", "barrier_eV": {"r²SCAN": 2.91, "r²SCAN+rVV10": 2.88, "PBEsol": 2.59, "HSE06": 2.93, "DD-PBE0": 3.0}, "r²SCAN": {"lowest_site": {"film's_bonds_changed": {"broken": {"Mg–O": 1}, "made": {"Mg–O": 2}}, "neighbours_Å": "O 1.93, O 1.99, Mg 3.22, Mg 3.33", "guest's_Bader_charge_e": 0.43, "cell's_moment_μB": 2.0, "guest's_Hirshfeld_moment_μB": 1.67, "highest_filled_level": {"over_the_film's_valence_edge_eV": 0.85, "share_on_the_guest": 0.87}, "lowest_empty_level": {"over_the_film's_valence_edge_eV": 2.31, "share_on_the_guest": 0.8}, "film's_strain_energy_eV": 1.54, "atoms_within_3.6_Å_of_the_guest_xyz": "O -1.62 -0.50 -0.93; O 1.73 0.56 0.81; Si -2.46 0.73 -1.74; Si 1.76 2.08 1.53; O 0.27 2.67 1.65; Mg 3.13 -0.46 -0.29; Mg -1.20 2.97 0.34; O 2.40 -0.58 -2.15; O -2.31 2.14 -1.02; Mg 0.63 -0.58 -3.22; O 0.86 -3.33 -0.55; O 1.09 -0.53 3.36"}, "highest_top": {"distance_from_the_lowest_site_Å": 6.0, "film's_bonds_changed_since_then": {"broken": {"Mg–O": 5}, "made": {"Mg–O": 4}}, "neighbours_Å": "O 1.93, O 2.04, Mg 2.77", "guest's_Bader_charge_e": 0.38, "cell's_moment_μB": 2.0, "guest's_Hirshfeld_moment_μB": 1.6, "highest_filled_level": {"over_the_film's_valence_edge_eV": 0.4, "share_on_the_guest": 0.66}, "lowest_empty_level": {"over_the_film's_valence_edge_eV": 1.6, "share_on_the_guest": 0.73}, "film's_strain_energy_eV": 2.31, "atoms_within_3.6_Å_of_the_guest_xyz": "O 0.93 1.20 -1.19; O -1.39 -0.50 1.41; Si -2.48 0.67 0.96; Si 0.78 0.30 -2.63; Mg 1.22 -2.41 -0.59; O 1.06 -1.28 -2.33; O -1.79 2.11 0.97; O 0.81 -0.45 2.80; O -2.02 -1.99 -0.94; Mg -0.81 2.85 -0.60; O 2.76 -0.06 1.42; Si -0.74 -0.92 2.90; O -0.79 0.52 -3.04; O -3.15 0.46 -0.51; Mg -2.10 -0.89 -2.44; Si 2.13 -1.28 2.33; O -0.15 -3.59 0.03"}, "hops": [{"top_eV": 1.23, "neighbours_at_the_top_Å": "O 2.04, O 2.35, O 2.46", "next_site_eV": 0.59, "neighbours_there_Å": "O 1.91, O 2.03, Mg 2.88", "guest_moves_Å": 1.8, "film's_largest_move_Å": 0.7, "lesser_sites_passed": 2}, {"top_eV": 2.72, "neighbours_at_the_top_Å": "O 1.93, O 2.16, O 2.34, Mg 2.58, Mg 2.90", "next_site_eV": 2.16, "neighbours_there_Å": "O 1.87, O 2.07, O 2.64, Mg 2.93, Mg 3.18", "guest_moves_Å": 4.3, "film's_largest_move_Å": 1.7, "lesser_sites_passed": 7}, {"top_eV": 2.91, "neighbours_at_the_top_Å": "O 1.93, O 2.04, Mg 2.77", "next_site_eV": 1.75, "neighbours_there_Å": "O 2.04, O 2.21, O 2.32, O 2.45", "guest_moves_Å": 2.6, "film's_largest_move_Å": 2.3, "lesser_sites_passed": 3}, {"top_eV": 2.06, "neighbours_at_the_top_Å": "O 1.95, O 2.13, O 2.48, Mg 2.52", "next_site_eV": 1.73, "neighbours_there_Å": "O 2.07, O 2.14, O 2.40, O 2.42, Mg 2.80", "guest_moves_Å": 1.7, "film's_largest_move_Å": 0.2, "lesser_sites_passed": 2}, {"top_eV": 2.85, "neighbours_at_the_top_Å": "O 1.90, O 2.36, O 2.43, Mg 2.59, Mg 2.69", "next_site_eV": 1.82, "neighbours_there_Å": "O 2.08, O 2.12, Mg 2.58, O 2.60, Mg 2.62, O 2.63", "guest_moves_Å": 3.0, "film's_largest_move_Å": 2.1, "lesser_sites_passed": 6}, {"top_eV": 2.35, "neighbours_at_the_top_Å": "O 1.99, O 2.22, O 2.35, Mg 2.63, Mg 2.75, Mg 3.10", "next_site_eV": 1.39, "neighbours_there_Å": "O 2.06, O 2.13, O 2.41, O 2.44, Mg 2.82", "guest_moves_Å": 3.0, "film's_largest_move_Å": 1.5, "lesser_sites_passed": 2}], "film's_bonds_changed_at_the_end": {"broken": {"Mg–O": 2}, "made": {"Mg–O": 1}}, "lasting_change_in_the_film_eV": 0.0}}, "cell 2": {"search": "148 pulls and 2 bands met 97 sites and 9 converged saddles, in 4,864 force calls, of which the last 3,780 gained little or nothing.", "barrier_eV": {"r²SCAN": 2.4, "r²SCAN+rVV10": 2.39, "PBEsol": 2.09, "HSE06": 2.33, "DD-PBE0": 2.28}, "r²SCAN": {"lowest_site": {"film's_bonds_changed": {"broken": {"Mg–O": 8}, "made": {"Mg–O": 6}}, "neighbours_Å": "O 1.94, O 2.08, Mg 3.26", "guest's_Bader_charge_e": 0.51, "cell's_moment_μB": 2.0, "guest's_Hirshfeld_moment_μB": 1.74, "highest_filled_level": {"over_the_film's_valence_edge_eV": 0.63, "share_on_the_guest": 0.77}, "lowest_empty_level": {"over_the_film's_valence_edge_eV": 1.92, "share_on_the_guest": 0.84}, "film's_strain_energy_eV": 0.55, "atoms_within_3.6_Å_of_the_guest_xyz": "O 0.26 -0.56 1.84; O -0.24 1.04 -1.78; Si -0.07 2.64 -1.18; Si -0.60 -1.88 2.31; O 1.38 2.80 -0.39; Mg 0.43 1.23 2.87; O -2.06 -1.79 1.62; Mg -1.49 -2.89 -0.10; O -0.35 -2.73 -1.74; O -1.85 -0.80 -2.63; Si -1.49 0.75 -2.92; O -1.40 3.04 -0.44; O 2.21 1.68 1.95; Si 2.66 2.11 0.47; O 0.01 -3.16 1.48; O 3.35 1.01 -0.51; O -1.26 2.46 2.21"}, "highest_top": {"distance_from_the_lowest_site_Å": 6.6, "film's_bonds_changed_since_then": {"broken": {"Mg–O": 2}, "made": {"Mg–O": 3}}, "neighbours_Å": "O 2.01, O 2.19, O 2.35, O 2.49, Mg 3.05", "guest's_Bader_charge_e": 0.52, "cell's_moment_μB": 2.0, "guest's_Hirshfeld_moment_μB": 1.66, "highest_filled_level": {"over_the_film's_valence_edge_eV": 0.43, "share_on_the_guest": 0.76}, "lowest_empty_level": {"over_the_film's_valence_edge_eV": 2.05, "share_on_the_guest": 0.76}, "film's_strain_energy_eV": 0.91, "atoms_within_3.6_Å_of_the_guest_xyz": "O 0.95 1.36 -1.14; O 0.15 -2.12 0.56; O -1.19 -0.48 1.97; O -0.95 -1.58 -1.68; Si 0.10 -1.52 2.12; O 1.38 -0.58 2.54; Si 1.77 2.38 -0.10; Si -0.81 -2.83 -0.62; Mg 2.83 -0.75 0.87; Si 0.25 1.48 -2.70; O -1.33 1.65 -2.32; O -2.24 2.20 0.27; O 0.79 2.96 1.04; O 2.91 1.45 0.64; O 0.28 0.00 -3.37; Mg -1.07 2.91 1.70; Si -2.02 2.68 -1.24"}, "hops": [{"top_eV": 0.82, "neighbours_at_the_top_Å": "O 2.02, O 2.45, O 2.56, Mg 2.76", "next_site_eV": 0.06, "neighbours_there_Å": "O 1.90, O 1.97, Mg 2.65", "guest_moves_Å": 3.4, "film's_largest_move_Å": 1.1, "lesser_sites_passed": 2}, {"top_eV": 1.43, "neighbours_at_the_top_Å": "O 2.10, O 2.32, O 2.56, Mg 2.83", "next_site_eV": 0.98, "neighbours_there_Å": "O 2.03, O 2.13, Mg 2.98", "guest_moves_Å": 1.6, "film's_largest_move_Å": 0.9, "lesser_sites_passed": 2}, {"top_eV": 2.4, "neighbours_at_the_top_Å": "O 2.01, O 2.19, O 2.35, O 2.49, Mg 3.05", "next_site_eV": 0.14, "neighbours_there_Å": "O 1.96, O 2.12", "guest_moves_Å": 5.0, "film's_largest_move_Å": 0.6, "lesser_sites_passed": 3}, {"top_eV": 0.88, "neighbours_at_the_top_Å": "O 1.99, O 2.50, O 2.65", "next_site_eV": 0.0, "neighbours_there_Å": "O 1.94, O 2.08, Mg 3.26", "guest_moves_Å": 2.3, "film's_largest_move_Å": 0.7, "lesser_sites_passed": 1}], "film's_bonds_changed_at_the_end": "none", "lasting_change_in_the_film_eV": 0.0}}}, "run_times": ["further relaxations at one charge, in r²SCAN at the searches' cutoff, in our DFT code, 2 runs (111 atoms): 182 to 205 s each on one H100.", "a stretch of the search for hops, in r²SCAN at the searches' cutoff, in our DFT code, 3 runs (111 atoms): 761 to 2,525 s each on one H100.", "searches for saddles and their ends with a learned potential, and not DFT, 2 runs (111 atoms): 571 to 636 s each on one shared H100.", "saddles from proposed paths, in r²SCAN at the searches' cutoff, in our DFT code (111 atoms): 476 s on one H100.", "single points in r²SCAN, with the search for lower states, in our DFT code, 8 runs (110 to 111 atoms): 62 to 789 s each on 8 vCPUs (AMD EPYC 9755, Intel Xeon 6975P-C).", "single points in r²SCAN, then r²SCAN+rVV10, then PBEsol, with the search for lower states, in our DFT code, 5 runs (111 atoms): 164 to 294 s each on 8 vCPUs (AMD EPYC 9755).", "single points in HSE06, then DD-PBE0, with the search for lower states, in our DFT code, 5 runs (111 atoms): 33 to 73 s each on one H100.", "relaxations of the film with the guest taken out, in r²SCAN at the searches' cutoff, in our DFT code, 2 runs (110 atoms): 211 to 279 s each on 4 vCPUs (AMD EPYC 9755)."]}